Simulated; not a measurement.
{"formula": "Rb2Nb6VCl18", "space_group": "R-3", "property": "surface energy and band edges", "of": {"face": "(0 1 -1 2)", "termination": "Rb, with Cl at 0.19 Å beneath it as cut"}, "method": {"name": "r²SCAN+U (U = 1 eV on V) on a slab, with HSE06 for the band edges that are marked so", "program": "dft", "known_error": "Magnets with a gap are untested, and on ten faces of other crystals ionisation energies were on average 0.8 eV too low in r²SCAN and 0.4 eV off in HSE06, and up to 1.7 and 1.1 too low. No slab in those tests had a U."}, "notes": ["The slab was started in the crystal's magnetic order, and no other was tried at the face.", "The band edges are the crystal's own, and leave out the face's states in the gap.", "The moments are sizes, for each element's outermost atoms, however deep those lie. Each is within a sphere whose radius is about 0.4 of its atom's shortest bond, so a change in that bond at the face changes the value by that alone.", "The cut breaks 10.8 Rb–Cl (3.49 to 3.55 Å) and 2.2 Nb–Cl (2.65 Å) bonds per nm², for the two new faces together.", "With a U, the d or f electrons at a face may have several states, and no other was sought.", "The slab is bare and stoichiometric. A learned potential (PET-OMat) chose its cut and starting positions, from which r²SCAN+U relaxed it, with its middle held. A reconstruction may have been missed.", "The remaining notes are on the crystal's structure and ground state.", "In our tests on five chlorides and bromides, the gap in r²SCAN with a U was up to 1.5 eV too narrow.", "r²SCAN+U can choose the wrong magnetic order, or give one to a crystal that really has none."], "caution": "The crystal's structure or ground state is in some doubt; see the notes after the results.", "values": {"surface_energy_J_per_m2": 0.25, "ionisation_energy_eV": 4.44, "electron_affinity_eV": 3.29, "ionisation_energy_hse06_eV": 4.6, "electron_affinity_hse06_eV": 3.05, "gap_at_face_eV": 0.97, "filled_surface_states_above_valence_top_eV": 0.17, "tensile_surface_stress_averaged_over_directions_N_per_m": 0.2, "outer_atoms_move_out_from_slab_middle_A": {"Rb": -0.27}, "moment_within_spheres_of_topmost_atoms_μB": {"V": 2.47}, "their_moment_within_spheres_in_the_crystal_μB": {"V": 2.55}}, "structure": {"cell": {"a": 9.256, "c": 25.409}, "sites": [["Rb", "6c", 0, 0, 0.277], ["Nb", "18f", 0.045, 0.2009, 0.5469], ["V", "3a", 0, 0, 0], ["Cl", "18f", 0.0242, 0.2374, 0.9418], ["Cl", "18f", 0.0471, 0.2469, 0.1672], ["Cl", "18f", 0.0521, 0.2364, 0.3894]], "relaxed_in": "r²SCAN+U (U = 1 eV on V)", "starting_structure": "a calculated one from the Materials Cloud three-dimensional crystals database, as copied in the data set Massive Atomic Diversity", "slab": {"atoms": 81, "thickness_A": 20.3, "surface_cell": {"a": 9.26, "b": 10.01, "gamma": 90.0}}}, "ground_state": {"method": "r²SCAN+U", "program": "dft", "energy_above_hull_meV_per_atom": 0, "magnetic_order": "ferromagnetic", "kind_of_order_is_decided_in_this_method": false}, "notes_on_the_results": {"notes": ["The remaining notes are on the crystal's structure and ground state.", "The magnetic order is undecided, since the lowest states are too close to rank with confidence. The spins lie 9.3 Å or more apart and hardly couple, so they would be paramagnetic at all but the lowest temperatures."]}, "run_times": {"this_property": ["The learned potential PET-OMat, first guess at the structure, which DFT may not use (27 atoms): 10 s on 4 vCPUs (AMD EPYC).", "The learned potential PET-OMat, screening and relaxations of candidate slabs, 4 runs: from 64 s (at most 96 atoms, 1 face) to 5.9 min (at most 200 atoms, 6 faces) on 16 vCPUs (AMD EPYC), summing to 12 min.", "r²SCAN+U relaxation in a fixed cell, 8 runs (spin-polarised, cell with vacuum): from 80 s (54 atoms, 4 k-points, 6 steps) to 5.0 min (135 atoms, 4 k-points, 5 steps) on 16 vCPUs (AMD EPYC), summing to 24 min.", "r²SCAN+U relaxation in a fixed cell (135 atoms, 12 k-points, spin-polarised, cell with vacuum, 4 steps): 6.5 min on 32 vCPUs (AMD EPYC).", "r²SCAN+U single point, 16 runs (spin-polarised): from 20 s (27 atoms, 24 k-points) to 6.4 min (81 atoms, 24 k-points, cell with vacuum) on 16 vCPUs, summing to 27 min.", "r²SCAN+U single point (135 atoms, 24 k-points, spin-polarised, cell with vacuum): 7.7 min on 32 vCPUs (AMD EPYC).", "r²SCAN+U single point with band energies, 4 runs (spin-polarised): from 10 s (27 atoms, 16 k-points, bands at 1 k-point) to 6.3 min (135 atoms, 4 k-points, bands at 14 k-points, cell with vacuum) on 16 vCPUs (AMD EPYC), summing to 14 min.", "HSE06 single point with band energies (27 atoms, 16 k-points, bands at 2 k-points, spin-polarised): 83 s on 16 vCPUs (AMD EPYC).", "PBEsol+U single point (27 atoms, 9 k-points, spin-polarised): 15 s on 4 vCPUs (AMD EPYC).", "HSE06 single point (27 atoms, 16 k-points, spin-polarised): 3.2 min on 16 vCPUs (AMD EPYC).", "HSE06 single point, 3 runs (spin-polarised, cell with vacuum): from 4.1 min (54 atoms, 4 k-points) to 6.2 min (81 atoms, 2 k-points) on 16 vCPUs (AMD EPYC), summing to 15 min.", "HSE06 single point (81 atoms, 4 k-points, spin-polarised, cell with vacuum): 15 min on 32 vCPUs (Intel Xeon).", "Together these used 41 vCPU-hours.", "These runs were for 4 cuts of its faces together."]}}